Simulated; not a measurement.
{"formula": "Ca6PdIn5", "space_group": "Immm", "property": "optical response and colour of a metal", "method": {"name": "r²SCAN", "program": "dft", "known_error": "In our tests on 21 metals, its reflectance near 633 nm missed the measured one by 4 percentage points in the median, but by 19 to 28 in copper, TiN and AuAl₂, and in an earlier test by 38 in VN."}, "notes": ["The spectrum is that of independent particles, without local fields or spin–orbit coupling. The free electrons' damping isn't calculated, but taken as 0.1 eV. The transitions between bands are smeared by 0.1 eV, and their lifetimes, which would smooth peaks and dips, are left out.", "A reflectance is a flat surface's at normal incidence, and the colour is that of its mirror reflection in daylight. They and ε are means over polarisations. The film is free-standing and has that mean ε, and the sunlight is AM1.5G. The sphere is far smaller than the wavelength, and a value for a range is a mean over photon energy.", "The lowest plasmon is taken as the first energy at which ε₁ rises through zero with an ε₂ under 2, or under 5 if that zero is sharp. The strongest peak of energy loss can lie far higher. Over 8 eV ε₁ often grazes zero, so the plasmon can be many eV wide, and another zero could have counted. Its energy hasn't been tested against measurement."], "structure": {"cell": {"a": 5.356, "b": 7.547, "c": 16.069}, "sites": [["Ca", "4g", 0, 0.2334, 0], ["Ca", "8l", 0, 0.2601, 0.3415], ["Pd", "2b", 0, 0.5, 0.5], ["In", "2c", 0.5, 0.5, 0], ["In", "4i", 0, 0, 0.1752], ["In", "4j", 0.5, 0, 0.3318]], "relaxed_in": "r²SCAN", "starting_structure": "a calculated one from the Alexandria database"}, "values": {"unscreened_plasma_energy_of_free_electrons_eV": 5.1, "polarisation_of_plasmon_and_onset": "none, as they are those of the mean ε", "lowest_plasmon_eV": 10.7, "interband_onset_eV": null, "reflectance_percent": {"450 nm": 52, "550 nm": 53, "633 nm": 60, "650 nm": 62}, "permittivity_at_633_nm": {"ε1": -6.4, "ε2": 9.2}, "interband_ε2": {"0.5 eV": 51, "0.75 eV": 21, "1 eV": 15, "1.25 eV": 16, "1.5 eV": 12, "2 eV": 8.9, "3 eV": 7.8, "5 eV": 4.6}, "plasmonic_quality_−ε1/ε2_at_633_nm": 0.7, "colour_CIELAB": {"L*": 79, "a*": 3, "b*": 3, "C*": 4}, "sunlight_absorbed_by_an_opaque_piece_percent": 33, "daylight_through_a_10_nm_film_percent": 40, "width_of_hyperbolic_range_eV": 0.0, "absorption_of_a_small_sphere_in_water_um2_per_um3": {"400 to 700 nm": 29, "700 to 1350 nm": 6.1}, "mean_interband_ε2_from_800_to_2500_nm": 19}, "ground_state": {"method": "r²SCAN", "program": "dft", "energy_above_hull_meV_per_atom": 44, "magnetic_order": "none"}, "notes_on_the_results": {"notes": ["With the transitions between bands, the lowest plasmon lies at 10.70 eV, where the mean ε₁ rises through zero and ε₂, with the free electrons' part, is 0.38.", "The mean ε₂ of the transitions between bands is already over 1 at 0.3 eV, the lowest energy that is looked at, so no onset is given. A clear window, in which it stays under 1 just above the plasmon, is looked for only where the plasmon lies under 5 eV.", "At 633 nm, depending on the polarisation, it reflects 58% along a, 61% along b and 60% along c, a contrast of 3 points.", "The absorption of a small sphere of it in water has no strong, clear peak between 0.5 and 5 eV, but rises to 100 μm² per μm³ by 5 eV. The sphere's plasmon needs ε₁ near −3.5 and a small ε₂."]}, "run_times": {"this_property": ["r²SCAN single point with independent-particle optics (12 atoms, 192 k-points, 96-point k-mesh for the optics, 197 bands, k·p interpolation between the k-points): 2.5 min on 4 vCPUs (AMD EPYC)."]}}